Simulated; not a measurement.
{"formula": "Ca3Mg2Zn2", "space_group": "C2/m", "property": "optical response and colour of a metal", "method": {"name": "r²SCAN", "program": "dft", "known_error": "In our tests on 21 metals, its reflectance near 633 nm missed the measured one by 4 percentage points in the median, but by 19 to 28 in copper, TiN and AuAl₂, and in an earlier test by 38 in VN."}, "notes": ["The spectrum is that of independent particles, without local fields or spin–orbit coupling. The free electrons' damping isn't calculated, but taken as 0.1 eV. The transitions between bands are smeared by 0.1 eV, and their lifetimes, which would smooth peaks and dips, are left out.", "A reflectance is a flat surface's at normal incidence, and the colour is that of its mirror reflection in daylight. They and ε are means over polarisations. The film is free-standing and has that mean ε, and the sunlight is AM1.5G. The sphere is far smaller than the wavelength, and a value for a range is a mean over photon energy.", "The lowest plasmon is taken as the first energy at which ε₁ rises through zero with an ε₂ under 2, or under 5 if that zero is sharp. The strongest peak of energy loss can lie far higher. Over 8 eV ε₁ often grazes zero, so the plasmon can be many eV wide, and another zero could have counted. Its energy hasn't been tested against measurement."], "structure": {"cell": {"a": 11.344, "b": 4.442, "c": 7.617, "beta": 99.38}, "sites": [["Ca", "2a", 0, 0, 0], ["Ca", "4i", 0.3677, 0, 0.6333], ["Mg", "4i", 0.3113, 0, 0.1513], ["Zn", "4i", 0.0817, 0, 0.6368]], "relaxed_in": "r²SCAN", "starting_structure": "a calculated one from the Alexandria database"}, "values": {"unscreened_plasma_energy_of_free_electrons_eV": 4.66, "least_unscreened_plasma_energy_over_polarisations_eV": 4.3, "polarisation_of_plasmon_and_onset": "in the direction in which the crystal conducts best", "lowest_plasmon_eV": 10.6, "interband_onset_eV": null, "reflectance_percent": {"450 nm": 70, "550 nm": 77, "633 nm": 80, "650 nm": 80}, "permittivity_at_633_nm": {"ε1": -14, "ε2": 7.1}, "interband_ε2": {"0.5 eV": 86, "0.75 eV": 59, "1 eV": 35, "1.25 eV": 24, "1.5 eV": 14, "2 eV": 6.5, "3 eV": 3.5, "5 eV": 2.8}, "plasmonic_quality_−ε1/ε2_at_633_nm": 2.0, "colour_CIELAB": {"L*": 90, "a*": 1, "b*": 6, "C*": 6}, "sunlight_absorbed_by_an_opaque_piece_percent": 22, "daylight_through_a_10_nm_film_percent": 46, "width_of_hyperbolic_range_eV": 0.0, "absorption_of_a_small_sphere_in_water_um2_per_um3": {"400 to 700 nm": 32, "700 to 1350 nm": 3.5}, "mean_interband_ε2_from_800_to_2500_nm": 40}, "ground_state": {"method": "r²SCAN", "program": "dft", "energy_above_hull_meV_per_atom": 49, "magnetic_order": "none"}, "notes_on_the_results": {"notes": ["The free electrons' plasma energy is 4.66 eV (5.0 along b, 4.6 nearly perpendicular to the bc plane and 4.3 at 9° from c). The plasmon is given for light polarised in the direction in which the crystal conducts best. With the transitions between bands, the lowest plasmon lies at 10.60 eV, where that polarisation's ε₁ rises through zero and ε₂, with the free electrons' part, is 0.23.", "For light polarised in the direction in which the crystal conducts best, the ε₂ of the transitions between bands is already over 1 at 0.3 eV, the lowest energy that is looked at, so no onset is given. A clear window, in which it stays under 1 just above the plasmon, is looked for only where the plasmon lies under 5 eV.", "At 633 nm, by axis, ε is −19 + 6.7i at 43° from c, −15 + 5.1i along b and −9.0 + 9.5i at 34° from a. Depending on the polarisation, the reflectance runs from 67 to 86%, a contrast of 20 points by the unrounded values.", "Between 0.5 and 5 eV, a small sphere of it in water absorbs with its most prominent peak at 3.78 eV, where its cross-section for each volume is 144 μm² per μm³ and ε is −3.3 + 1.9i for the polarisation that absorbs most. The sphere's plasmon needs ε₁ near −3.5 and a small ε₂."]}, "run_times": {"this_property": ["r²SCAN single point with independent-particle optics (7 atoms, 360 k-points, 180-point k-mesh for the optics, 107 bands, k·p interpolation between the k-points): 92 s on 4 vCPUs (AMD EPYC)."]}}